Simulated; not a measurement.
{"formula": "Li2S", "space_group": "Pnma", "property": "spin–orbit splittings at the band edges", "method": {"name": "r²SCAN with spin–orbit coupling", "program": "dft", "known_error": "In our tests on 11 semiconductors with no atom heavier than tellurium, r²SCAN's split-off energies were typically 5% under the measured ones (in Carrier and Wei, arXiv:cond-mat/0403409), while its gaps are usually too narrow, and its spin splittings have had only one test against measurement (Sakano et al., arXiv:1205.3005)."}, "notes": ["The bands, and so the gap, were made self-consistent with spin–orbit coupling, with no atom moved.", "The crystal has an inversion, which with time reversal keeps every level twofold, so no band's spins are split.", "Coordinates of k are in the reciprocal axes of the conventional cell.", "The remaining notes are on the crystal's structure and ground state.", "A real form can lie above another if it is made at high pressure or temperature. DFT can also misrank two forms, as r²SCAN puts rutile above anatase, and hcp Co above bcc.", "The gap in r²SCAN is typically 20 to 30% too narrow, by our tests."], "structure": {"cell": {"a": 6.292, "b": 3.802, "c": 7.223}, "sites": [["Li", "4c", 0.0205, 0.25, 0.1647], ["Li", "4c", 0.1409, 0.25, 0.5724], ["S", "4c", 0.255, 0.25, 0.8907]], "relaxed_in": "r²SCAN", "starting_structure": "a calculated one from the Materials Project"}, "values": {"r²SCAN_gap_without_the_coupling_eV": 4.54, "r²SCAN_gap_with_the_coupling_eV": 4.53, "valence_top_at": "Γ", "conduction_bottom_at": "near k = (0, 0.33, 0)", "valence_spin_splitting_meV": 0, "valence_spin_splitting_coefficient_α_eV_Å": 0, "conduction_spin_splitting_meV": 0, "conduction_spin_splitting_coefficient_α_eV_Å": 0}, "ground_state": {"method": "r²SCAN", "program": "dft", "energy_above_hull_meV_per_atom": 60, "magnetic_order": "none"}, "notes_on_the_results": {"notes": ["Without the coupling, neither edge is a threefold level that lies clear of the other bands, so no split-off energy is given.", "The remaining notes are on the crystal's structure and ground state.", "The crystal lies 60 meV per atom above another structure of this formula, a measured one (COD 1539542) in space group Fm-3m."]}, "run_times": {"this_property": ["r²SCAN+SOC single point with band energies (12 atoms, 54 k-points, with a search for the band edges over many further k-points): 7 s on 16 vCPUs (AMD EPYC)."]}}